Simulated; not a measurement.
{"formula": "Y2MnF8", "space_group": "C2/m", "property": "orbital make-up of the electronic states", "method": {"name": "r²SCAN+U (U = 1.7 eV on Mn), with Löwdin's projections of the states", "program": "our DFT code", "known_error": "In our tests on eleven compounds of Cr to Ni, VASP's U, which acts on other orbitals than our DFT code's, gave the d states 1 to 9 points more of the valence edge, in one made the lowest empty state another band's, and moved the d states' centre up by up to 0.4 eV and the anion's p down by up to 0.6 in the five where those were compared, while another choice of orbitals often changes a share by 10 to 60% of itself."}, "notes": ["Our DFT code projects the states on free atoms' orbitals, made orthogonal by Löwdin's method, and our own script averages over energy, so counts and shares are approximate.", "A shell's centre is the mean energy of the middle 80% of its filled states, over all its element's atoms, and its marks are the means around their 10% and 90% points. Its count includes its share of the bonds, so a formally empty shell has one too.", "What a shell has below the lowest energy that is counted, as in the 2s bands of N, O and F, is left out, so its count can be short.", "Energies are from the valence-band top, and states are counted down to −12 eV. A shell may have gaps between its marks, so its centre is a mean and needn't be a level. Weight in a distant band can pull a mark far out, and the centre too.", "The U lowers the filled states of the shell that it acts on and raises the empty ones, so these figures depend on its size.", "The shares of the highest filled and the lowest empty state are means over any states that are degenerate with them. Those within 0.3 eV can differ, since a flatter band nearby can outweigh that state.", "The rest of the states lies in shells that aren't named, such as most elements' outer s, or in no orbital, as between the atoms. At the lowest empty state it is so large that the named shells are a poor description. Most metals' empty p shells aren't projected on, so their neighbours' counts and shares take in part of that weight.", "The d shell of Y is wide enough to take in part of the neighbours' states, so its weight in the filled states can be too high.", "The remaining notes are on the crystal's structure and ground state.", "In our tests on five chlorides and bromides, the gap in r²SCAN with a U was up to 1.5 eV too narrow. We have tested no fluoride, whose gap may be several eV too narrow.", "r²SCAN+U can choose the wrong magnetic order, or give one to a crystal that really has none."], "structure": {"cell": {"a": 14.352, "b": 3.612, "c": 5.321, "beta": 109.79}, "sites": [["Y", "4i", 0.3262, 0, 0.317], ["Mn", "2a", 0, 0, 0], ["F", "4i", 0.0936, 0, 0.4305], ["F", "4i", 0.1773, 0, 0.9619], ["F", "4i", 0.2813, 0, 0.676], ["F", "4i", 0.4596, 0, 0.1814]], "relaxed_in": "r²SCAN+U (U = 1.7 eV on Mn)", "starting_structure": "a calculated one from the Alexandria database"}, "values": {"filled_shells": {"Y 4d": {"electrons_per_atom": 0.9, "centre_eV": -4.19, "lower_mark_eV": -5.2, "upper_mark_eV": -2.6}, "Mn 3d": {"electrons_per_atom": 5.1, "centre_eV": -1.29, "lower_mark_eV": -4.0, "upper_mark_eV": 0.0}, "F 2p": {"electrons_per_atom": 5.6, "centre_eV": -3.3, "lower_mark_eV": -4.8, "upper_mark_eV": -2.0}}, "shares_within_0.3_eV_of_the_valence_band_top_percent": {"Mn 3d": 68, "F 2p": 30, "Y 4d": 1, "the rest": 2}, "shares_within_0.3_eV_of_the_conduction_band_bottom_percent": {"Mn 3d": 91, "Y 4d": 3, "F 2p": 2, "the rest": 5}, "shares_of_the_highest_filled_state_percent": {"Mn 3d": 66, "F 2p": 32, "Y 4d": 1, "the rest": 2}, "shares_of_the_lowest_empty_state_percent": {"Mn 3d": 23, "Y 4d": 4, "F 2p": 2, "the rest": 70}}, "ground_state": {"method": "r²SCAN+U", "program": "our DFT code", "energy_above_hull_meV_per_atom": 47, "magnetic_order": "antiferromagnetic"}, "run_times": {"this_property": ["Our DFT code, r²SCAN+U single point with density of states (22 atoms, 100 k-points, 800-point k-mesh for the density of states, spin-polarised): 1.8 min on 16 vCPUs (AMD EPYC)."]}}